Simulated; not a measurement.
{"formula": "Gd2B4O9", "space_group": "P-1", "property": "surface energy and band edges", "of": {"face": "(0 1 0)", "termination": "O, with Gd at 0.27 Å beneath it as cut"}, "method": {"name": "r²SCAN on a slab, with HSE06 for the band edges that are marked so", "program": "dft", "known_error": "Magnets with a gap are untested, and on ten faces of other crystals ionisation energies were on average 0.8 eV too low in r²SCAN and 0.4 eV off in HSE06, and up to 1.7 and 1.1 too low."}, "notes": ["The slab was started in the crystal's magnetic order, and no other was tried at the face.", "The band edges are the crystal's own, and leave out the face's states in the gap.", "The moments are sizes, for each element's outermost atoms, however deep those lie. Each is within a sphere whose radius is about 0.4 of its atom's shortest bond, so a change in that bond at the face changes the value by that alone.", "The cut breaks 17.3 Gd–O (2.37 to 2.56 Å) bonds per nm², for the two new faces together.", "The slab's atoms weren't shaken in DFT, so any distortion that orders the orbitals at the face may have been missed. In our tests with a U on six faces whose ions have a choice of orbitals, shaking lowered two surface energies, by 12 and 23%.", "The slab is bare and stoichiometric. A learned potential (PET-OMat, with Tb for Gd) chose its cut and starting positions, from which r²SCAN relaxed it, with its middle held. A reconstruction may have been missed.", "The remaining notes are on the crystal's structure and ground state.", "The measured crystal that matches it was made under high pressure, and may be only metastable at normal pressure.", "The gap in r²SCAN is typically 20 to 30% too narrow, by our tests.", "r²SCAN can choose the wrong magnetic order, or give one to a crystal that really has none."], "caution": "The crystal's structure or ground state is in some doubt; see the notes after the results.", "structure": {"cell": {"a": 6.2, "b": 6.482, "c": 7.522, "alpha": 102.28, "beta": 97.06, "gamma": 102.55}, "sites": [["Gd", "2i", 0.0475, 0.0917, 0.2847], ["Gd", "2i", 0.3868, 0.6774, 0.3586], ["B", "2i", 0.1264, 0.3566, 0.6527], ["B", "2i", 0.1617, 0.6786, 0.9256], ["B", "2i", 0.2296, 0.3345, 0.981], ["B", "2i", 0.4949, 0.1487, 0.188], ["O", "2i", 0.0051, 0.7855, 0.0177], ["O", "2i", 0.0412, 0.5359, 0.7485], ["O", "2i", 0.0768, 0.8159, 0.4425], ["O", "2i", 0.2615, 0.2642, 0.7908], ["O", "2i", 0.2728, 0.5691, 0.0388], ["O", "2i", 0.2787, 0.4062, 0.5255], ["O", "2i", 0.3135, 0.864, 0.8805], ["O", "2i", 0.3604, 0.2818, 0.1401], ["O", "2i", 0.4337, 0.0482, 0.3226]], "relaxed_in": "r²SCAN", "starting_structure": "a measured one from the Crystallography Open Database", "slab": {"atoms": 90, "thickness_A": 18.4, "surface_cell": {"a": 6.2, "b": 7.52, "gamma": 82.9}}}, "values": {"surface_energy_J_per_m2": 0.93, "ionisation_energy_eV": 6.23, "electron_affinity_eV": 1.61, "ionisation_energy_hse06_eV": 7.02, "electron_affinity_hse06_eV": -0.24, "gap_at_face_eV": 4.22, "filled_surface_states_above_valence_top_eV": 0.4, "tensile_surface_stress_averaged_over_directions_N_per_m": 1.0, "outer_atoms_move_out_from_slab_middle_A": {"O": -0.15}, "moment_within_spheres_of_topmost_atoms_μB": {"Gd": 6.81}, "their_moment_within_spheres_in_the_crystal_μB": {"Gd": 6.86}}, "ground_state": {"method": "r²SCAN", "program": "dft", "energy_above_hull_meV_per_atom": 0, "magnetic_order": "antiferromagnetic", "kind_of_order_is_decided_in_this_method": false}, "notes_on_the_results": {"notes": ["The remaining notes are on the crystal's structure and ground state.", "The magnetic order is undecided, since the lowest states are too close to rank with confidence.", "The gap depends on the order: in r²SCAN and on the same k-points, another state, with a net moment of 7.0 μB per formula unit, has a gap that is 0.05 eV narrower."]}, "run_times": {"this_property": ["The learned potential PET-OMat, first guess at the structure, which DFT may not use (30 atoms): 12 s on 4 vCPUs (AMD EPYC).", "The learned potential PET-OMat, screening and relaxations of candidate slabs, 4 runs: from 97 s (at most 96 atoms, 1 face) to 20 min (at most 96 atoms, 12 faces) on 16 vCPUs (AMD EPYC), summing to 33 min.", "r²SCAN relaxation in a fixed cell, 8 runs (spin-polarised, cell with vacuum): from 60 s (60 atoms, 9 k-points, 6 steps) to 2.1 min (90 atoms, 9 k-points, 6 steps) on 16 vCPUs (AMD EPYC), summing to 13 min.", "r²SCAN single point, 12 runs (spin-polarised, cell with vacuum): from 20 s (60 atoms, 4 k-points) to 2.6 min (120 atoms, 12 k-points) on 16 vCPUs (AMD EPYC), summing to 12 min.", "r²SCAN single point, 3 runs (30 atoms, spin-polarised): from 55 s (48 k-points) to 2.2 min (60 k-points) on 4 vCPUs, summing to 4.7 min.", "r²SCAN single point with band energies, 6 runs (spin-polarised): from 10 s (30 atoms, 18 k-points, bands at 1 k-point) to 4.4 min (120 atoms, 12 k-points, bands at 17 k-points, cell with vacuum) on 16 vCPUs (AMD EPYC), summing to 13 min.", "HSE06 single point with band energies (30 atoms, 18 k-points, bands at 4 k-points, spin-polarised): 47 s on 16 vCPUs (AMD EPYC).", "HSE06 single point, 4 runs (4 k-points, spin-polarised, cell with vacuum): from 81 s (60 atoms) to 2.6 min (90 atoms) on 16 vCPUs (AMD EPYC), summing to 6.8 min.", "Together these used 21 vCPU-hours.", "These runs were for 4 cuts of its faces together."]}}